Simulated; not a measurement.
{"formula": "Tl2PaSbO6", "space_group": "Fm-3m", "property": "relaxed structure and formation energy", "method": {"name": "r²SCAN", "program": "dft", "known_error": "On compounds of Pa to Cm in our tests, with or without rVV10, it missed over 50 measured formation enthalpies by 0.07 to 0.08 eV per atom and 147 volumes by 2.2% on average. Its competing phases and elements may have used any of our builds. Put on one zero, their energies agreed within 0.13 meV per atom in nine of ten, but about one magnetic run in fifty ended in another state."}, "notes": ["A learned potential took the relaxation's first steps, and DFT finished it. No distortion of lower symmetry was looked for, except any that an order of spins or orbitals brings, so the crystal may be unstable against one.", "The values with spin–orbit coupling rest on a further run, with no atom moved. All the others leave it out. With Pa to Cm we haven't tested the coupling's effect on the formation energy against measurement, and it can differ much between functionals and between programs.", "The hull is built from a list of measured and predicted phases of these elements, in the same method. Most of those were relaxed by a learned potential and then loosely by DFT, which in a few left the potential's cell as it was.", "In our tests the cohesive energies of Th to Cm missed by up to 1 eV per atom.", "Without spin–orbit coupling, which lowers free atoms of Tl, Pb, Bi and Po, the cohesive energy is too high.", "Our list of phases has no other structure of this formula, so none was compared.", "Few compounds of Pa have been made, so a missing competing phase is likelier than usual.", "Protactinium has no stable isotope, so this crystal is radioactive.", "Where empty 5f levels set the gap, that in r²SCAN can be far narrower than a hybrid functional's, and we haven't tested it against measurement."], "structure": {"cell": {"a": 8.401}, "sites": [["Tl", "8c", 0.25, 0.25, 0.25], ["Pa", "4a", 0, 0, 0], ["Sb", "4b", 0.5, 0.5, 0.5], ["O", "24e", 0.2607, 0, 0]], "relaxed_in": "r²SCAN", "before_relaxation": {"source": "a calculated one from the Alexandria database", "space_group": "Fm-3m", "cell": {"a": 8.481}, "sites": [["Tl", "8c", 0.25, 0.25, 0.25], ["Pa", "4a", 0, 0, 0], ["Sb", "4b", 0.5, 0.5, 0.5], ["O", "24e", 0.2594, 0, 0]]}}, "values": {"formation_energy_eV_per_atom": -2.14, "energy_above_hull_meV_per_atom": 32, "cohesive_energy_eV_per_atom": 5.15, "band_gap_eV": 2.03, "gap_is_direct": true, "least_direct_gap_eV": 2.03, "density_g_per_cm3": 9.61, "volume_Å3_per_atom": 14.82, "magnetic_order": "none", "formation_energy_with_spin_orbit_eV_per_atom": -2.111, "band_gap_with_spin_orbit_eV": 1.94, "least_direct_gap_with_spin_orbit_eV": 1.94, "dimensions_of_bonding": 3, "is_polar": false, "nearest_neighbours_Å": {"Sb–O": 2.01, "Pa–O": 2.19, "Tl–O": 2.97}, "neighbours": {"Tl": "12 O at 2.97 Å [TlO₁₂ cuboctahedron]", "Pa": "6 O at 2.19 Å [PaO₆ octahedron]", "Sb": "6 O at 2.01 Å [SbO₆ octahedron]", "O": "1 Sb at 2.01 Å, 1 Pa at 2.19 Å and 4 Tl at 2.97 Å"}, "shortest_distances_of_other_pairs_Å": {"Tl–Pa": 3.64, "Tl–Sb": 3.64}, "lowest_mixture_of_other_formulas": [{"formula": "TlPaO3", "space_group": "Pm-3m", "share_of_atoms": 0.5, "formation_energy_eV_per_atom": -2.948, "structure_is_from": "the Materials Project"}, {"formula": "TlSbO3", "space_group": "R-3", "share_of_atoms": 0.5, "formation_energy_eV_per_atom": -1.397, "structure_is_from": "the Materials Project"}], "energy_above_that_mixture_meV_per_atom": 32}, "notes_on_the_results": {"notes": ["Through its 12 O, Tl shares faces with 6 Tl, 4 Pa and 4 Sb, and corners with 12 Tl. Through its 6 O, Pa shares faces with 8 Tl, and corners with 6 Sb. Through its 6 O, Sb shares faces with 8 Tl, and corners with 6 Pa.", "The formation energy is relative to hcp Tl, tetragonal Pa, rhombohedral Sb and O₂ molecules.", "No moments survive from a start with parallel spins.", "The band gap is direct, at X."]}, "run_times": {"relaxation_and_ground_state": ["The learned potential PET-MAD, first guess at the structure, which DFT may not use (10 atoms): 10 s on 4 vCPUs (Intel Xeon).", "r²SCAN single point, 3 runs (10 atoms): from 8 s (4×4×4 k-mesh) to 10 s (4×4×4 k-mesh, spin-polarised) on 4 vCPUs (Intel Xeon), summing to 27 s.", "r²SCAN relaxation (10 atoms, 4×4×4 k-mesh, 5 steps): 10 s on 4 vCPUs (Intel Xeon).", "r²SCAN single point with band energies, 2 runs (10 atoms, 4×4×4 k-mesh): 8 s (bands at 12 k-points) and 10 s (bands at 33 k-points) on 4 vCPUs (Intel Xeon).", "r²SCAN+SOC single point with band energies (10 atoms, 4×4×4 k-mesh, bands at 6 k-points): 16 s on 4 vCPUs (Intel Xeon).", "Together these used 5.4 vCPU-minutes."]}}